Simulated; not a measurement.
{"formula": "Ca2MnSbO6", "space_group": "P2_1/m", "property": "lattice thermal conductivity", "of": {"temperature_K": 300}, "method": {"name": "the phonons' Boltzmann equation with three-phonon, four-phonon and isotope scattering but none by spins, and wave-like tunnelling between branches, on forces from r²SCAN+U", "program": "The DFT code, phono3py 4.13 and FourPhonon 1.3, with our own scripts for the force constants", "known_error": "In our test of r²SCAN near 300 K on 44 crystals that are bonded in three dimensions, it lay typically 13% above single crystals' measured values and 50% above polycrystals', and one in ten was off by a factor of 2. None of those was a metal or a magnet, or held hydrogen."}, "notes": ["The crystal is taken as perfectly ordered, and any mixing of its elements on one kind of site, as in a solid solution, would usually lower the conductivity, and greatly if their masses differ widely.", "The conductivity is a mean over directions, for the perfect lattice as it is at 0 K, whether or not that survives to this temperature.", "The force constants were fitted to the forces in 36 randomly displaced supercells, with Born charges found by perturbation theory with PBEsol+U, on the crystal as relaxed in that, with a U of 3.9 eV on Mn.", "The forces are those of the antiferromagnetic state that was calculated, at 0 K. Heat that the spins carry is left out, and so is their scattering of phonons. That scattering would lower the lattice's part, above all where the spins are disordered. In our test at 300 K, MnF₂, MnO and MnTe, and NiO and Fe₂O₃ with a U, came out at 0.7 to 1.4 times their measured conductivities, but Cr₂O₃ at 3.4 times.", "The strongest bonds set the cubic forces' share, which says little of a loosely held atom.", "The carriers' medians are weighted by the heat that each mode carries, and that of the free path needn't be the product of the other two. These medians follow whichever modes still carry the heat, so more scattering can raise them.", "Branches are counted from the lowest at each wavevector.", "The phonons' mesh has 405 wavevectors, and a listed mode's share of the heat is that of all its equivalent wavevectors together. The modes nearest Γ also stand for the longer waves that the mesh misses, so their shares, and those of the lowest frequencies, depend on the mesh.", "Tunnelling between branches is in the conductivity, and is left out of the shares of the heat and of the medians.", "The grains' walls are taken to scatter every phonon. The values by axis within one grain have the bulk crystal's tunnelling.", "An element's sites are numbered in the order in which the structure lists them.", "The heat capacity and the diffusivity too are the vibrations' alone.", "Wavevectors q are in the reciprocal axes of the conventional cell.", "The values leave out spin–orbit coupling.", "The remaining notes are on the crystal's structure and ground state.", "A real form can lie above another if it is made at high pressure or temperature. DFT can also misrank two forms, as r²SCAN puts rutile above anatase, and hcp Co above bcc.", "In our tests on oxides, the gap in r²SCAN with a U missed measured ones by 0.5 eV on average, and was about as often too wide as too narrow.", "r²SCAN+U can choose the wrong magnetic order, or give one to a crystal that really has none."], "values": {"conductivity_W_per_m_K": 4.9, "conductivity_by_axis_W_per_m_K": {"a": 4.4, "b": 5.7, "c": 4.4}, "principal_conductivities_W_per_m_K": [3.7, 5.3, 5.7], "isotopically_pure_conductivity_W_per_m_K": 4.9, "conductivity_in_100_nm_grains_W_per_m_K": 3.5, "conductivity_by_axis_within_one_100_nm_grain_W_per_m_K": {"a": 3.2, "b": 4.3, "c": 3.1}, "frequency_below_which_heat_is_carried_in_100_nm_grains_cm-1": {"50%": 87, "90%": 330}, "percent_of_heat_by_the_lowest_three_branches_in_100_nm_grains": 58, "lattice_thermal_diffusivity_mm2_per_s": 1.8, "isochoric_heat_capacity_MJ_per_m3_K": 2.75, "heat_carriers": {"median_free_path_nm": 32, "median_speed_km_per_s": 3.7, "median_lifetime_ps": 7.4, "percent_of_heat_capacity_that_carries_half_the_heat": 0.48}, "frequency_below_which_heat_is_carried_cm-1": {"50%": 74, "90%": 269}, "percent_of_heat_by_frequency_cm-1": {"0 to 50": 31, "50 to 100": 37, "100 to 150": 11, "150 to 200": 6, "200 to 250": 4, "250 to 300": 2, "300 to 350": 2, "350 to 400": 1, "over 400": 5}, "percent_of_heat_by_branch": {"1": 19, "2": 26, "3": 25, "4": 2, "5": 1, "6": 1, "7 to 60": 25}, "modes_that_carry_the_most_heat": [{"branch": 3, "at": "q = (0, 0, 1/9)", "equivalent_wavevectors": 2, "frequency_cm-1": 49, "speed_km_per_s": 7.3, "lifetime_ps": 29, "percent_of_heat": 5.0}, {"branch": 3, "at": "q = (1/9, 0, 0)", "equivalent_wavevectors": 2, "frequency_cm-1": 48, "speed_km_per_s": 7.0, "lifetime_ps": 27, "percent_of_heat": 4.3}, {"branch": 3, "at": "q = (0, 1/5, 1/9)", "equivalent_wavevectors": 4, "frequency_cm-1": 84, "speed_km_per_s": 7.3, "lifetime_ps": 9.1, "percent_of_heat": 3.3}, {"branch": 3, "at": "q = (0, 1/5, 0)", "equivalent_wavevectors": 2, "frequency_cm-1": 67, "speed_km_per_s": 7.5, "lifetime_ps": 12, "percent_of_heat": 3.2}, {"branch": 2, "at": "q = (1/9, 0, 0)", "equivalent_wavevectors": 2, "frequency_cm-1": 27, "speed_km_per_s": 4.0, "lifetime_ps": 49, "percent_of_heat": 2.5}, {"branch": 3, "at": "q = (1/9, 1/5, 0)", "equivalent_wavevectors": 4, "frequency_cm-1": 80, "speed_km_per_s": 6.8, "lifetime_ps": 7.4, "percent_of_heat": 2.4}, {"branch": 2, "at": "q = (1/9, 1/5, 0)", "equivalent_wavevectors": 4, "frequency_cm-1": 47, "speed_km_per_s": 4.2, "lifetime_ps": 19, "percent_of_heat": 2.2}, {"branch": 2, "at": "q = (0, 1/5, 0)", "equivalent_wavevectors": 2, "frequency_cm-1": 39, "speed_km_per_s": 4.4, "lifetime_ps": 22, "percent_of_heat": 2.0}], "heat_capacity_weighted_anharmonic_linewidth_percent_of_frequency": 2.2, "cubic_forces_at_classical_thermal_displacements_percent_of_harmonic": 15, "four_phonon_percent_of_heat_carrying_phonons_scattering": 13, "tunnelling_percent_of_conductivity": 12}, "structure": {"cell": {"a": 5.525, "b": 7.615, "c": 5.613, "beta": 93.96}, "sites": [["Ca", "2e", 0.0205, 0.25, 0.56], ["Ca", "2e", 0.5081, 0.25, 0.0388], ["Mn", "2a", 0, 0, 0], ["Sb", "2d", 0.5, 0, 0.5], ["O", "2e", 0.6018, 0.25, 0.4625], ["O", "2e", 0.9194, 0.25, 0.9653], ["O", "4f", 0.1977, 0.0473, 0.2966], ["O", "4f", 0.32, 0.0497, 0.7787]], "relaxed_in": "r²SCAN+U (U = 1.7 eV on Mn)", "starting_structure": "a calculated one from the Materials Project"}, "ground_state": {"method": "r²SCAN+U", "program": "dft", "energy_above_hull_meV_per_atom": 14, "magnetic_order": "antiferromagnetic"}, "notes_on_the_results": {"notes": ["The direction of the lowest principal value lies 43° from a.", "The conductivity would be 16% higher without four-phonon scattering, and unchanged in the relaxation-time approximation.", "Our own correction for the longest sound waves, which phono3py's mesh samples poorly, gives 15% of the conductivity.", "Tunnelling isn't calculated again for the mean values without four-phonon scattering, with one isotope of each element and in grains, but is held at 0.59 W/(m K).", "By the fitted force constants, the lowest optical mode at Γ is 105 cm⁻¹, moving the atoms mostly along a, with 45% of its kinetic energy on Ca (41% on Ca2), 21% on Mn, 17% on O and 16% on Sb; and the lowest mode of the waves that double the cell, at q = (0, 0, 1/2), is 76 cm⁻¹, moving the atoms mostly along a, with 49% of its kinetic energy on Sb, 30% on O (14% on O3) and 21% on Ca (18% on Ca1).", "A separate calculation of its harmonic spectrum, by frozen waves, found no imaginary mode at its own wavevectors.", "The remaining notes are on the crystal's structure and ground state.", "Another structure of this formula, one from the Materials Project in space group P-1, lies 13 meV per atom below the crystal."]}, "run_times": {"this_property": ["Drawing of randomly displaced supercells: 3 s on 4 vCPUs (AMD EPYC).", "r²SCAN+U single point, 40 runs (spin-polarised): from 70 s (120 atoms, 6 k-points) to 8.7 min (200 atoms, 12 k-points) on 16 vCPUs (AMD EPYC), summing to 2.0 h.", "PBEsol+U single point, 4 runs (40 atoms, spin-polarised): from 12 s (24 k-points) to 33 s (90 k-points) on 16 vCPUs, summing to 96 s.", "PBEsol+U search for the lowest filling of the orbitals (40 atoms, 6 k-points, spin-polarised, light settings): 22 s on 4 vCPUs (AMD EPYC).", "PBEsol+U relaxation (40 atoms, 40 k-points, spin-polarised, 6 steps): 27 s on 16 vCPUs (AMD EPYC).", "PBEsol+U single point with band energies, 2 runs (40 atoms, 90 k-points, spin-polarised): 32 s (bands at 15 k-points) and 82 s (bands at 88 k-points) on 16 vCPUs (AMD EPYC).", "PBEsol+U DFPT permittivity and Born charges with their ground state (40 atoms, 48 k-points, 192-point k-mesh for the field's response in a reduced basis, spin-polarised): 13 min on 32 vCPUs (AMD EPYC).", "phono3py and FourPhonon, phonon Boltzmann transport with three-phonon scattering and randomly sampled four-phonon processes, after a fit of force constants to given forces (20 atoms, 405 three-phonon q-points): 11 min on 16 vCPUs (Intel Xeon).", "Together these used 43 vCPU-hours."]}}